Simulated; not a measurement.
{"formula": "SrTe3O8", "space_group": "P4_2/m", "property": "point defect", "of": {"defect": "Sr vacancy"}, "method": {"name": "r²SCAN supercell at one k-point, searched from several starting structures in PBEsol, corrected for its size, and set against HSE06's band edges", "program": "VASP 6.6.1, with our DFT code for the band edges and the permittivity, and pydefect 0.10.1 for the correction"}, "notes": ["Charges from +2 to −2 were calculated, in a supercell of 48 atoms whose images lie 9.6 Å apart. There, at one mean-value k-point, away from Γ, VASP relaxed 15 defect structures with PBEsol, and then, with r²SCAN, the best at each charge that the defect held. A relaxation stops, often at its first step in the second functional, once it is predicted to gain under 4 meV more in the first or 8 meV in the second, and that gain is counted. One that runs out of steps may have up to 50 meV left. The size correction (after Kumagai and Oba) uses a static permittivity of 19 to 30 by axis.", "Two or more of the vacancy's holes can bond the anions around it in many ways, and the search began from few of those. In our tests on cations' vacancies a wider one lowered some states by over 1 eV, and changed the stable charges of 25 of 38, mostly by adding a positive one low in the gap. So at the charges that hold that many holes the energy may be too high, and a stable charge or a level may be missing or wrong. Whether a charge more positive than −1 is stable isn't known, since that turns on an energy that this method can't give.", "The remaining notes are on the crystal's structure and ground state.", "The gap in r²SCAN is typically 20 to 30% too narrow, by our tests."], "caution": "Some of these results are doubtful; see the notes after them.", "structure": {"cell": {"a": 6.87, "c": 6.776}, "sites": [["Sr", "2e", 0, 0, 0.25], ["Te", "2c", 0, 0.5, 0], ["Te", "4j", 0.436, 0.2169, 0], ["O", "4j", 0.119, 0.2453, 0], ["O", "4j", 0.3231, 0.9541, 0], ["O", "8k", 0.1852, 0.5901, 0.1947]], "relaxed_in": "r²SCAN", "starting_structure": "a measured one from the Crystallography Open Database"}, "values": {"host_band_gap_eV": 3.72, "stable_charges": [-1, -2], "further_charges_may_be_stable": true, "transition_levels": [{"charges": "-1/-2", "above_valence_band_eV": null, "below_conduction_band_eV": null}], "formation_energy_with_fermi_level_at_valence_band_top_eV": {"-1": null, "-2": 3.76}, "formation_energy_with_fermi_level_in_mid_gap_eV": 0.04, "growth_for_these_energies": {"favours_the_defect": "most", "chemical_potentials_from_elements_at_0_K_eV": {"Sr": -6.7}, "in_equilibrium_with": ["O₂ gas at 1000 K and 1 bar", "solid TeO₂ from the Materials Project"]}, "opposite_growth": {"chemical_potentials_from_elements_at_0_K_eV": {"Sr": -6.23}, "in_equilibrium_with": ["solid SrTe₂O₅ (structure by analogy)", "solid Sr₃Te₄O₁₁ from the Materials Project"], "adds_to_formation_energy_eV": 0.47}}, "ground_state": {"method": "r²SCAN", "program": "our DFT code", "energy_above_hull_meV_per_atom": 0, "magnetic_order": "none"}, "notes_on_the_results": {"notes": ["Aligned by the mean electrostatic potential, HSE06's valence-band top lies 0.51 eV below r²SCAN's, and its conduction-band bottom 0.28 eV above r²SCAN's, whose gap is 2.93 eV with the supercell's settings. These values leave out spin–orbit coupling, which narrows the ground state's gap by 0.03 eV. Unless it is said below, a deep level stays put while those edges move, so its depth changes by that edge's shift.", "The level (−1/−2) isn't settled: at a charge of −1, its hole might trap itself in so polar a crystal, and no distortion that would trap it was calculated. Whatever that state's energy, the charges 0 and −2 cross 0.05 eV above the valence-band top and 3.67 eV below the conduction-band bottom.", "At a charge of 0, one O atom nearby moves 1.4 Å, and then has 1 O at 1.47 Å, while one other O atom moves 0.7 Å towards the site. At a charge of −2, its 8 nearest O (at first 2.53 to 2.81 Å away) move about 0.05 Å outwards.", "These further numbers aren't settled. A state at a charge of −1 isn't counted, since a carrier might trap itself more deeply. If it is counted, then by r²SCAN's own states, at 0, −1 and −2, (−1/−2) lies 2.70 eV inside the valence band. A level so far inside a band says little of the defect, since one of its two states is then far from the lowest at its charge.", "These numbers aren't settled, and are only for information. With the Fermi level at the valence-band top, the formation energy came out at 3.66 eV at a charge of 0 and 3.66 eV or less at −1. A bound isn't a run's energy, but that of the next charge with a weakly bound carrier added.", "O₂ is taken as no richer than at 1000 K and 1 bar, and all else is at 0 K. With the Fermi level less than 1.84 eV below the conduction-band bottom its energy is below zero, so it would form until it had pushed the Fermi level back.", "Only the nearest neighbours are listed, so longer bonds may be left out. HSE06 often makes so wide a gap too narrow, by a few tenths of an eV or, in the widest, by over 2 eV, so levels may lie further from one edge or both than is given, and one just inside the true gap may be missed. The edges' error also passes into the formation energies of charged states, and of those with a shallow or localised carrier."], "on_the_method": {"known_error": "This sort of defect wasn't checked systematically, but donors' levels deeper than 0.1 eV were 0.4 eV from measured ones on average, and anion vacancies' 0.6 eV; formation energies were 0.5 eV off for Schottky and Frenkel pairs, nearly all in halides, and a like calculation of neutral oxygen vacancies was 0.8 eV off."}}, "run_times": {"this_property": ["Our DFT code, r²SCAN single point (24 atoms, 36 k-points): 11 s on 4 vCPUs (Intel Xeon).", "Our DFT code, HSE06 single point with band energies (24 atoms, 36 k-points, bands at 1 k-point): 76 s on 16 vCPUs (AMD EPYC).", "Our DFT code, r²SCAN single point with band energies (24 atoms, 54 k-points, bands at 4 k-points): 13 s on 4 vCPUs (AMD EPYC).", "Our DFT code, r²SCAN DFPT Γ-point phonons, permittivity and Born charges with their ground state (24 atoms, 36 k-points, further k-points of its own for the field's response): 92 s on 16 vCPUs (AMD EPYC).", "pydefect, finite-size charge corrections, 14 runs: 2 to 3 s each on 4 vCPUs (AMD EPYC), summing to 39 s.", "Its runs, timed or not, include those on the perfect crystal, and any on an element, but not those behind its hull of competing phases."]}}